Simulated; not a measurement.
{"formula": "TiRu6Si5", "space_group": "Cmmm", "property": "orbital make-up of the electronic states", "method": {"name": "r²SCAN, with Löwdin's projections of the states", "program": "our DFT code", "known_error": "In our tests on 61 crystals, our DFT code and VASP agreed within 0.05 eV on a centre and 1 point on a share nine times in ten, but another choice of orbitals often changes a share by 10 to 60% of itself, and typically moves a centre by 0.1 eV, or by 0.3 for an early metal's d and 0.7 for a metal's p."}, "notes": ["Our DFT code projects the states on free atoms' orbitals, made orthogonal by Löwdin's method, and our own script averages over energy, so counts and shares are approximate.", "A shell's centre is the mean energy of the middle 80% of its filled states, over all its element's atoms, and its marks are the means around their 10% and 90% points. Its count includes its share of the bonds, so a formally empty shell has one too.", "Energies are from the Fermi level, and states are counted down to −12 eV, or −17 for Ti 3d and Si 3p. A shell may have gaps between its marks, so its centre is a mean and needn't be a level. Weight in a distant band can pull a mark far out, and the centre too.", "Densities of states are of both spins, and are converged to about 5%, except beside narrow peaks and in dips. Those at the Fermi level are averaged over about 0.1 eV, so beside a steep edge they take in its tail.", "The rest of the states lies in shells that aren't named, such as most elements' outer s, or in no orbital, as between the atoms. Most metals' empty p shells aren't projected on, so their neighbours' counts and shares take in part of that weight."], "values": {"filled_shells": {"Ti 3d": {"electrons_per_atom": 2.8, "centre_eV": -3.67, "lower_mark_eV": -6.6, "upper_mark_eV": -1.3}, "Ru 4d": {"electrons_per_atom": 7.5, "centre_eV": -3.76, "lower_mark_eV": -7.0, "upper_mark_eV": -1.7}, "Si 3p": {"electrons_per_atom": 2.6, "centre_eV": -5.63, "lower_mark_eV": -9.0, "upper_mark_eV": -2.5}}, "states_at_the_fermi_level_per_eV_per_atom": 0.097, "mean_states_per_eV_per_atom_in_ranges_from_the_fermi_level": {"−1.5 to 0 eV": 0.24, "−0.3 to 0 eV": 0.11, "0 to 0.3 eV": 0.13, "0 to 1.5 eV": 0.79}, "shares_at_the_fermi_level_percent": {"Ru 4d": 37, "Ti 3d": 17, "Si 3p": 16, "the rest": 30}, "states_at_the_fermi_level_per_eV_per_atom_of_its_element": {"Ti 3d": 0.19, "Ru 4d": 0.072, "Si 3p": 0.038}}, "structure": {"cell": {"a": 4.144, "b": 12.467, "c": 5.866}, "sites": [["Ti", "2a", 0, 0, 0], ["Ru", "4l", 0, 0.5, 0.2585], ["Ru", "8n", 0, 0.1696, 0.2535], ["Si", "2d", 0, 0, 0.5], ["Si", "4i", 0, 0.3359, 0], ["Si", "4j", 0, 0.3331, 0.5]], "relaxed_in": "r²SCAN", "starting_structure": "a calculated one from the Alexandria database"}, "ground_state": {"method": "r²SCAN", "program": "our DFT code", "energy_above_hull_meV_per_atom": 19, "magnetic_order": "none"}, "notes_on_the_results": {"notes": ["Within 1.5 eV of the Fermi level the density of states, per eV and atom and averaged over about 0.1 eV, is highest (1.40) at +1.00 eV. Within 1.5 eV of the Fermi level it is lowest (0.087) at −0.05 eV."]}, "run_times": {"this_property": ["Our DFT code, r²SCAN single point with density of states (12 atoms, 486 k-points, 3,179-point k-mesh for the density of states): 38 s on 16 vCPUs (AMD EPYC)."]}}